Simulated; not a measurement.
{"formula": "Sr3Lu2O6", "space_group": "I4/mmm", "property": "point defect", "of": {"defect": "Lu vacancy"}, "method": {"name": "r²SCAN supercell at one k-point, searched from several starting structures in PBEsol, corrected for its size, and set against HSE06's band edges", "program": "VASP 6.6.1, with our DFT code for the band edges and the permittivity, and pydefect 0.10.1 for the correction"}, "notes": ["The remaining notes are on the crystal's structure and ground state.", "The gap in r²SCAN is typically 20 to 30% too narrow, by our tests."], "caution": "Some of these results are doubtful; see the notes after them.", "values": {"stable_charges": null, "transition_levels": null, "formation_energy_with_fermi_level_at_valence_band_top_eV": null, "formation_energy_with_fermi_level_in_mid_gap_eV": null}, "structure": {"cell": {"a": 4.215, "c": 20.238}, "sites": [["Sr", "2a", 0, 0, 0], ["Sr", "4e", 0, 0, 0.1819], ["Lu", "4e", 0, 0, 0.3996], ["O", "4e", 0, 0, 0.2982], ["O", "8g", 0, 0.5, 0.0806]], "relaxed_in": "r²SCAN", "starting_structure": "a guess, made by putting other elements into a structure that a learned potential had relaxed, and scaling its cell"}, "ground_state": {"method": "r²SCAN", "program": "our DFT code", "energy_above_hull_meV_per_atom": 125, "magnetic_order": "none"}, "notes_on_the_results": {"notes": ["By its imaginary polar vibration the perfect crystal would distort at 0 K, and these numbers are for the undistorted form.", "Charges from +1 to −3 were calculated, in a supercell of 99 atoms whose images lie 12.6 Å apart. There, at one mean-value k-point, away from Γ, VASP relaxed nine defect structures with PBEsol, and then, with r²SCAN, the best at each charge that the defect held. A relaxation stops, often at its first step in the second functional, once it is predicted to gain under 4 meV more in the first or 8 meV in the second, and that gain is counted. One that runs out of steps may have up to 50 meV left. The size correction (after Kumagai and Oba) uses a static permittivity taken as 15 to over 200 by axis. In our DFT code's perturbation theory with r²SCAN a polar vibration is imaginary, at 56i cm⁻¹, so the crystal has no static permittivity of its own, and that vibration is taken as real and very soft.", "The band edges are HSE06's, by our DFT code, 4.2 eV apart. Aligned by the mean electrostatic potential, HSE06's valence-band top lies 0.93 eV below r²SCAN's, and its conduction-band bottom 0.15 eV above r²SCAN's, whose gap is 3.15 eV with the supercell's settings. Unless it is said below, a deep level stays put while those edges move, so its depth changes by that edge's shift.", "The defect's levels aren't settled, since at a charge of −1 and −3 the whole cell rearranged. Started from the same rearrangement, the perfect supercell falls by 3.02 eV in PBEsol, so at the search's rough settings the crystal itself isn't stable.", "These further numbers aren't settled. States at a charge of −1 and −3 aren't counted, since the whole cell rearranged. If they are counted, then by r²SCAN's own states, at −1 and −3, (−1/−3) lies 0.41 eV above the valence-band top. A rearranged cell's energy may include the 3.02 eV that the perfect supercell gains too. The formation energy in mid-gap is then −3.03 eV, under the conditions of growth that favour the defect most."], "on_the_method": {"known_error": "This sort of defect wasn't checked systematically, but donors' levels deeper than 0.1 eV were 0.4 eV from measured ones on average, and anion vacancies' 0.6 eV; formation energies were 0.5 eV off for Schottky and Frenkel pairs, nearly all in halides, and a like calculation of neutral oxygen vacancies was 0.8 eV off."}}, "run_times": {"this_property": ["Our DFT code, r²SCAN single point (11 atoms, 64 k-points): 7 s on 4 vCPUs (AMD EPYC).", "Our DFT code, HSE06 single point with band energies (11 atoms, 25 k-points, bands at 3 k-points): 30 s on 16 vCPUs (AMD EPYC).", "Our DFT code, r²SCAN single point with band energies (11 atoms, 147 k-points, bands at 4 k-points): 10 s on 4 vCPUs (AMD EPYC).", "Our DFT code, r²SCAN DFPT Γ-point phonons, permittivity and Born charges with their ground state (11 atoms, 64 k-points, further k-points of its own for the field's response): 21 s on 16 vCPUs (AMD EPYC).", "pydefect, finite-size charge corrections, 14 runs: 2 to 4 s each on 4 vCPUs, summing to 46 s.", "Its runs, timed or not, include those on the perfect crystal, and any on an element, but not those behind its hull of competing phases."]}}